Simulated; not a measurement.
{"material": "Hf0.5Zr0.5O2, as a (011) film at +1% biaxial strain", "series": ["Hf0.5Zr0.5O2, in a cell of 32 formula units, as a film at +1% strain: the film's plane changes", "Hf0.5Zr0.5O2, in a cell of 32 formula units, as a (011) film: the strain changes", "Fluorite oxides, in a cell of 32 formula units, as a (011) film at +1% strain: the host changes"], "method": "Plane-wave PAW DFT in our DFT code, with static nuclei, in a neutral periodic cell of 32 formula units, Hf16Zr16O64. Structures were searched with the learned potential PET-MAD, which also proposed the steps, and relaxed on r²SCAN+rVV10's forces at the k-point (¼, ¼, ¼). Values in r²SCAN, PBEsol and LDA are each relaxed again in that functional, on its own lattice, and HSE06's are single points on the r²SCAN+rVV10 structures. Energies, gaps and charges are taken on four k-points that include Γ, after a search for lower electronic states, which also tries spin in the main method, and in the others if the gap is narrow. A gap is between the last filled and the first empty level there, a defect's included. The smooth cutoff is centred at 570 eV, or 510 eV in HSE06. The film is a bulk cell with no surfaces, whose plane is held at this strain from the same composition's stress-free polar phase (positive is tensile). It can stretch and shear out of that plane. The polar phase's long axis is a, its polar and spacer layers alternate along b, and its polar axis is c. Space groups are those of the pure oxides. The starting state was tested for a plateau by relaxing its atoms further, towards 0.001 eV/Å, and then its cell if they moved, and any fall of over 0.5 meV per formula unit was kept. The reversed states and any minimum on a route weren't tested so. The cations are in one fixed quasi-random arrangement. Coordinations are Hoppe's effective ones, with their weighted bond lengths. Uniform reversal is a climbing elastic band on which the rows of anions along c are held in step, as is the ions' net shift along a and b. The atoms are otherwise free. A barrier is its top over the starting state. That top wasn't tested for a second unstable direction, so a lower way may lie beside it. The polarisation is half the charge that a reversal moves along c, by Berry phases. Those phases, and the images' and the reversed state's energies, are at (¼, ¼, ¼). The steepest slope is the field along c at which the band's own path would run downhill throughout. Nothing is relaxed in a field, so it only estimates the intrinsic coercive field. Real films switch by nuclei and moving walls, at lower fields. The free path holds no atoms, and its barrier depends on the cell's size. It was searched with PET-MAD, on which its way between the saddles rests. The other methods have only the saddle that is highest in the main one.", "known_errors": ["The checks against measurements give mean differences, for r²SCAN+rVV10 unless another method is named. Our marks were set beforehand. A value's is in brackets, and changes between compositions or stresses have to be within 50% of their size, with 80% going the right way.", "The polarisation by the tetragonal route, against spontaneous ones inferred from Y-doped HfO2 films: 12% off on 3 values (mark 20%). This met our marks.", "That polarisation, against √3 times the remanent one of (111) HfO2 films with Ce, Y or Zr: 2.1 times as large on 5 values (mark 20%); the changes are 46% off; 2 of 2 go the right way. This missed our marks. A remanent value counts only the part of a film that is polar and switches.", "The steepest slope of a uniform reversal's energy against its polarisation, on the route where it's least, against the coercive fields along c of (111) HfO2 films with Ce, Y or Zr: 7.7 times as large on 5 values (mark 50%). This missed our marks. Films switch by nuclei and moving walls.", "Barriers have no measured values. Other dopants weren't checked, nor the effects of vacancies or strain.", "VASP's r²SCAN+rVV10 differs by 4% on 22 barriers (of 74 meV per formula unit on average).", "In undoped crystals, on 24 barriers (of 106 meV per formula unit on average), the differences from the RPA are 5% for r²SCAN+rVV10, 7% for r²SCAN, 5% for PBEsol, 9% for LDA and 12% for HSE06.", "The free path is searched twice, the second time harder, and the lower sound one is kept. ", "Our DFT code warns that the Berry phases' mesh is coarse, but 2×2×4 k-points changed 15 polarisations by 0.3% at most.", "Another quasi-random arrangement of the dopants changed 48 uniform barriers by 11% on average, and 37 meV per formula unit at most."], "doubts": ["Some of these results are doubtful; see the notes after them."], "starting_state": {"r²SCAN+rVV10": {"a_b_c_A": [5.303, 5.042, 5.072], "angles_deg": [91.0, 90.0, 90.0], "volume_per_cation_site_A3": 33.9, "by_element": {"Hf": {"coordination": 6.7, "bond_A": 2.139, "bader_charge_e": 2.73}, "Zr": {"coordination": 6.7, "bond_A": 2.151, "bader_charge_e": 2.69}, "O": {"coordination": 3.4, "bond_A": 2.144, "bader_charge_e": -1.36}}, "mean_anion_shifts_from_fluorite_A": {"tetragonal_along_a": 0.362, "polar_along_c": 0.279, "antipolar_along_c": 0.28}, "mean_stress_in_the_plane_GPa": 3.7}, "gap_eV": {"r²SCAN+rVV10": 4.55, "HSE06": 5.69}}, "uniform_reversal": {"by the tetragonal structure": {"motion": "The threefold oxygens go back through their fluorite sites, and the same layers end polar.", "barrier_meV_per_formula_unit": {"r²SCAN+rVV10": 64.7, "r²SCAN": 63.1, "PBEsol": 62.9, "LDA": 63.9, "HSE06": 63.1}, "polarisation_uC_per_cm2": {"r²SCAN+rVV10": 51.2, "r²SCAN": 49.0, "PBEsol": 52.0, "LDA": 54.5}, "steepest_slope_as_a_field_there_and_back_MV_per_cm": {"r²SCAN+rVV10": [14.3, 14.0], "r²SCAN": [13.8, 13.4], "PBEsol": [13.8, 13.5], "LDA": [14.5, 14.5]}, "reversed_state's_energy_meV_per_formula_unit": {"r²SCAN+rVV10": -0.9, "r²SCAN": -1.0, "PBEsol": -0.9, "LDA": -0.9}, "r²SCAN+rVV10": {"tetragonal_minimum": "yes", "polarisation_normal_to_the_film_uC_per_cm2": 35.8, "anions'_mean_travel_against_the_cations_A": 0.558, "effective_charge_of_an_anion_over_that_travel_e": -1.94, "images": {"charge_switched_uC_per_cm2": [0.0, 7.1, 14.1, 21.2, 29.1, 36.8, 49.4, 64.6, 73.0, 80.9, 88.3, 95.4, 102.5], "energy_meV_per_formula_unit": [0.0, 8.1, 27.0, 47.8, 61.6, 64.7, 62.2, 64.4, 60.7, 47.1, 26.3, 7.3, -0.9], "largest_force_left_eV_per_A": 0.03}}, "top": {"r²SCAN+rVV10": {"a_b_c_A": [5.303, 5.064, 5.067], "angles_deg": [90.8, 90.0, 90.0], "volume_per_cation_site_A3": 34.02, "by_element": {"Hf": {"coordination": 6.1, "bond_A": 2.122, "bader_charge_e": 2.73}, "Zr": {"coordination": 6.1, "bond_A": 2.137, "bader_charge_e": 2.69}, "O": {"coordination": 3.1, "bond_A": 2.129, "bader_charge_e": -1.36}}, "mean_anion_shifts_from_fluorite_A": {"tetragonal_along_a": 0.316, "polar_along_c": 0.074, "antipolar_along_c": 0.054}, "mean_stress_in_the_plane_GPa": 3.5}, "gap_eV": {"r²SCAN+rVV10": 4.91, "HSE06": 6.03}}}, "with the layers changing roles": {"motion": "The spacer layers turn polar as the polar ones turn into spacers. Halfway is the Pbcn structure, or the tetragonal one where the antipolar shift vanishes.", "barrier_meV_per_formula_unit": {"r²SCAN+rVV10": 64.9, "r²SCAN": 63.0, "PBEsol": 63.2, "LDA": 63.8, "HSE06": 63.2}, "polarisation_uC_per_cm2": {"r²SCAN+rVV10": 51.3, "r²SCAN": 49.1, "PBEsol": 52.1, "LDA": 54.7}, "steepest_slope_as_a_field_there_and_back_MV_per_cm": {"r²SCAN+rVV10": [14.1, 14.4], "r²SCAN": [13.3, 12.8], "PBEsol": [13.7, 13.8], "LDA": [14.4, 14.4]}, "reversed_state's_energy_meV_per_formula_unit": {"r²SCAN+rVV10": -0.1, "r²SCAN": -0.1, "PBEsol": 0.0, "LDA": -0.1}, "antipolar_shift_near_halfway_A": {"r²SCAN+rVV10": 0.01, "r²SCAN": 0.02, "PBEsol": 0.0, "LDA": 0.01}, "r²SCAN+rVV10": {"anions'_mean_travel_against_the_cations_A": 0.559, "effective_charge_of_an_anion_over_that_travel_e": -1.94, "images": {"charge_switched_uC_per_cm2": [0.0, 8.2, 16.3, 25.6, 37.1, 46.2, 63.4, 63.3, 66.5, 78.1, 87.0, 94.6, 102.7], "energy_meV_per_formula_unit": [0.0, 10.4, 33.3, 56.1, 64.9, 62.9, 64.6, 64.6, 64.8, 55.1, 31.7, 10.1, -0.1], "largest_force_left_eV_per_A": 0.03}}, "top": {"r²SCAN+rVV10": {"a_b_c_A": [5.303, 5.065, 5.068], "angles_deg": [90.8, 90.0, 90.0], "volume_per_cation_site_A3": 34.03, "by_element": {"Hf": {"coordination": 6.1, "bond_A": 2.123, "bader_charge_e": 2.73}, "Zr": {"coordination": 6.1, "bond_A": 2.137, "bader_charge_e": 2.69}, "O": {"coordination": 3.1, "bond_A": 2.13, "bader_charge_e": -1.36}}, "mean_anion_shifts_from_fluorite_A": {"tetragonal_along_a": 0.315, "polar_along_c": 0.072, "antipolar_along_c": 0.055}, "mean_stress_in_the_plane_GPa": 3.7}, "gap_eV": {"r²SCAN+rVV10": 4.92, "HSE06": 6.04}}}, "across the cation planes": {"motion": "The threefold oxygens go on through a plane of cations, by the Pbcm structure. That moves charge the opposite way to the other two routes.", "barrier_meV_per_formula_unit": {"r²SCAN+rVV10": 149.8, "r²SCAN": 162.9, "PBEsol": 153.1, "LDA": 150.7, "HSE06": 183.0}, "polarisation_uC_per_cm2": {"r²SCAN+rVV10": 68.6, "r²SCAN": 70.2, "PBEsol": 68.2, "LDA": 67.6}, "steepest_slope_as_a_field_there_and_back_MV_per_cm": {"r²SCAN+rVV10": [15.3, 15.5], "r²SCAN": [16.1, 16.3], "PBEsol": [15.9, 16.0], "LDA": [16.3, 16.6]}, "reversed_state's_energy_meV_per_formula_unit": {"r²SCAN+rVV10": -0.9, "r²SCAN": -1.0, "PBEsol": -0.8, "LDA": -0.9}, "r²SCAN+rVV10": {"polarisation_normal_to_the_film_uC_per_cm2": 48.0, "anions'_mean_travel_against_the_cations_A": 0.711, "effective_charge_of_an_anion_over_that_travel_e": -2.04, "images": {"charge_switched_uC_per_cm2": [0.0, 8.8, 20.5, 35.1, 51.4, 68.9, 86.1, 102.4, 116.9, 128.6, 137.3], "energy_meV_per_formula_unit": [0.0, 9.7, 41.2, 88.3, 131.7, 149.5, 131.9, 88.5, 40.7, 8.9, -0.9], "largest_force_left_eV_per_A": 0.05}}, "top": {"r²SCAN+rVV10": {"a_b_c_A": [5.303, 5.0, 4.978], "angles_deg": [92.6, 90.0, 90.0], "volume_per_cation_site_A3": 32.96, "by_element": {"Hf": {"coordination": 6.1, "bond_A": 2.116, "bader_charge_e": 2.72}, "Zr": {"coordination": 6.1, "bond_A": 2.131, "bader_charge_e": 2.68}, "O": {"coordination": 3.1, "bond_A": 2.11, "bader_charge_e": -1.35}}, "mean_anion_shifts_from_fluorite_A": {"tetragonal_along_a": 0.366, "polar_along_c": 0.624, "antipolar_along_c": 0.624}, "mean_stress_in_the_plane_GPa": 2.7}, "gap_eV": {"r²SCAN+rVV10": 4.66, "HSE06": 5.7}}}}, "easiest_uniform_route": {"r²SCAN+rVV10": "by the tetragonal structure or with the layers changing roles (within 2 meV)", "r²SCAN": "with the layers changing roles or by the tetragonal structure (within 2 meV)", "PBEsol": "by the tetragonal structure or with the layers changing roles (within 2 meV)", "LDA": "with the layers changing roles or by the tetragonal structure (within 2 meV)", "HSE06": "by the tetragonal structure or with the layers changing roles (within 2 meV)"}, "lowest_free_path_found": {"search": "PET-MAD relaxed 14 paths, towards 3 reversed states. The one that was kept, by its r²SCAN+rVV10 top, began as the route across the cation planes, taken by single rows of oxygen. It has 6 high summits in PET-MAD, of which r²SCAN+rVV10 refined 2.", "barrier_meV_per_formula_unit": {"r²SCAN+rVV10": 22.7, "HSE06": 30.9}, "PET-MAD": {"deepest_well_on_the_way_under_both_polar_states_meV_per_formula_unit": 9}, "r²SCAN+rVV10": {"barrier_eV_per_cell": 0.73, "barrier_over_the_lowest_uniform_one": 0.35, "rows_of_oxygen_at_the_top": {"under a fifth of the way": 4, "on their way": 4, "over four fifths of the way": 0}}, "top": {"r²SCAN+rVV10": {"a_b_c_A": [5.303, 4.98, 5.045], "angles_deg": [92.1, 90.0, 90.0], "volume_per_cation_site_A3": 33.29, "by_element": {"Hf": {"coordination": 6.7, "bond_A": 2.129, "bader_charge_e": 2.72}, "Zr": {"coordination": 6.8, "bond_A": 2.143, "bader_charge_e": 2.69}, "O": {"coordination": 3.4, "bond_A": 2.132, "bader_charge_e": -1.35}}, "mean_anion_shifts_from_fluorite_A": {"tetragonal_along_a": 0.343, "polar_along_c": 0.494, "antipolar_along_c": 0.498}, "mean_stress_in_the_plane_GPa": -1.2}, "gap_eV": {"r²SCAN+rVV10": 4.72, "HSE06": 5.86}}}, "changes": {"from": "Hf0.5Zr0.5O2, as a (011) film at 0% biaxial strain", "the barrier to uniform reversal by the tetragonal structure, in meV per formula unit": {"r²SCAN+rVV10": 1.0, "r²SCAN": 0.8, "PBEsol": 1.8, "LDA": 3.7, "HSE06": 2.1, "methods_agree_on_the_sign": "too close to tell"}, "the barrier to uniform reversal with the layers changing roles, in meV per formula unit": {"r²SCAN+rVV10": 1.3, "r²SCAN": 0.7, "PBEsol": 2.1, "LDA": 3.8, "HSE06": 2.2, "methods_agree_on_the_sign": "too close to tell"}, "the barrier to uniform reversal across the cation planes, in meV per formula unit": {"r²SCAN+rVV10": -1.2, "r²SCAN": -0.8, "PBEsol": -1.9, "LDA": -2.0, "HSE06": -0.1, "methods_agree_on_the_sign": "too close to tell"}, "the barrier on the lowest free path found, in meV per formula unit": {"r²SCAN+rVV10": -33.7, "methods_agree_on_the_sign": "yes among these, but there is no value in r²SCAN, PBEsol and LDA"}, "the polarisation that reverses by the tetragonal structure, in μC/cm²": {"r²SCAN+rVV10": -2.6, "r²SCAN": -3.0, "PBEsol": -2.5, "LDA": -2.1, "methods_agree_on_the_sign": "yes"}, "the polarisation that reverses across the cation planes, in μC/cm²": {"r²SCAN+rVV10": 1.3, "r²SCAN": 1.7, "PBEsol": 1.3, "LDA": 0.9, "methods_agree_on_the_sign": "yes"}}, "r²SCAN+rVV10_structure_at_the_top_by_the_tetragonal_structure": {"cell_A": [[10.606, 0.0, 0.0], [-0.003, 10.128, -0.093], [-0.003, -0.053, 10.134]], "fractional_positions": {"Hf": "0.0056 0.0029 0.0131; 0.0060 0.0036 0.5131; 0.9956 0.2492 0.7624; 0.0072 0.5045 0.5122; 0.9951 0.7500 0.2637; 0.2532 0.2494 0.5122; 0.2533 0.7494 0.5123; 0.4966 0.2490 0.2633; 0.4958 0.2490 0.7635; 0.5051 0.5003 0.0138; 0.5045 0.5012 0.5131; 0.4965 0.7480 0.2628; 0.7446 0.0027 0.7637; 0.7528 0.2482 0.0137; 0.7507 0.2495 0.5141; 0.7532 0.7491 0.0137", "Zr": "0.9954 0.2501 0.2653; 0.0041 0.5012 0.0133; 0.9956 0.7496 0.7642; 0.2463 0.0007 0.2633; 0.2452 0.0020 0.7628; 0.2521 0.2494 0.0130; 0.2471 0.5013 0.2631; 0.2459 0.5011 0.7630; 0.2518 0.7492 0.0133; 0.5052 0.0008 0.0141; 0.5037 0.0011 0.5137; 0.4964 0.7485 0.7642; 0.7467 0.0015 0.2650; 0.7457 0.5022 0.2640; 0.7453 0.5003 0.7641; 0.7526 0.7492 0.5150", "O": "0.1518 0.1263 0.1373; 0.0991 0.1307 0.3904; 0.1514 0.1306 0.6381; 0.0968 0.1290 0.8884; 0.0931 0.3799 0.1500; 0.1572 0.3844 0.4016; 0.0894 0.3825 0.6502; 0.1567 0.3818 0.8989; 0.1516 0.6281 0.1394; 0.0989 0.6319 0.3894; 0.1523 0.6291 0.6371; 0.0983 0.6283 0.8892; 0.0914 0.8805 0.1500; 0.1579 0.8844 0.4017; 0.0908 0.8825 0.6498; 0.1565 0.8835 0.9000; 0.4021 0.1226 0.1384; 0.3488 0.1247 0.3871; 0.4009 0.1243 0.6372; 0.3487 0.1254 0.8862; 0.3444 0.3692 0.1471; 0.4065 0.3710 0.3967; 0.3422 0.3695 0.6464; 0.4069 0.3725 0.8957; 0.4024 0.6213 0.1381; 0.3491 0.6242 0.3877; 0.4015 0.6228 0.6367; 0.3487 0.6241 0.8876; 0.3440 0.8680 0.1490; 0.4067 0.8695 0.3973; 0.3424 0.8702 0.6467; 0.4059 0.8717 0.8974; 0.6524 0.1298 0.1410; 0.5981 0.1310 0.3906; 0.6517 0.1295 0.6410; 0.5984 0.1295 0.8891; 0.5917 0.3821 0.1503; 0.6568 0.3825 0.4017; 0.5904 0.3815 0.6493; 0.6568 0.3808 0.9018; 0.6517 0.6292 0.1399; 0.5974 0.6289 0.3893; 0.6508 0.6272 0.6397; 0.5981 0.6286 0.8910; 0.5923 0.8817 0.1511; 0.6574 0.8823 0.4019; 0.5923 0.8833 0.6516; 0.6586 0.8816 0.9011; 0.9024 0.1151 0.1459; 0.8489 0.1195 0.3968; 0.9020 0.1126 0.6473; 0.8475 0.1148 0.8969; 0.8413 0.3632 0.1539; 0.9068 0.3672 0.4058; 0.8392 0.3583 0.6575; 0.9073 0.3621 0.9046; 0.9020 0.6168 0.1448; 0.8500 0.6199 0.3937; 0.9018 0.6140 0.6442; 0.8478 0.6169 0.8949; 0.8405 0.8611 0.1566; 0.9087 0.8674 0.4041; 0.8398 0.8617 0.6579; 0.9087 0.8626 0.9082"}}, "notes_on_the_results": {"doubts": ["r²SCAN+rVV10 found no saddle near the free path's top, which was only relaxed across PET-MAD's path, and wasn't relaxed in other functionals.", "The free path's top lies at 1.94 eV a cell in PET-MAD and 0.73 in r²SCAN+rVV10, where an atom has moved 0.76 Å from the path. So the search is a poor guide here, and it wasn't tested that this saddle still joins the two states."]}, "run_times": ["tighter r²SCAN+rVV10 relaxations of the phases in our DFT code, 7 runs (96 atoms): 54 to 147 s each on 8 vCPUs (AMD EPYC, AMD EPYC 9755, Intel Xeon).", "one route's r²SCAN+rVV10 relaxations and elastic bands in our DFT code, with starts and steps from PET-MAD, 3 runs (96 atoms): 719 to 989 s each on 8 vCPUs (AMD EPYC 9755).", "a search for paths with PET-MAD, and its r²SCAN+rVV10 saddles in our DFT code, 2 runs (96 atoms): 1,373 to 1,927 s each on 16 vCPUs (AMD EPYC 9755, Intel Xeon 6975P-C).", "r²SCAN+rVV10 single points in our DFT code, with a search for lower electronic states and Bader charges (96 atoms): 1,257 s on 8 vCPUs (AMD EPYC).", "the phases, bands and saddle relaxed again in r²SCAN, in our DFT code, with steps from PET-MAD, 2 runs (96 atoms): 103 to 2,877 s each on 8 vCPUs (AMD EPYC, AMD EPYC 9755).", "tighter r²SCAN relaxations of the phases in our DFT code, 2 runs (96 atoms): 49 to 269 s each on 8 vCPUs (AMD EPYC, AMD EPYC 9755).", "r²SCAN single points in our DFT code, with a search for lower electronic states (96 atoms): 936 s on 8 vCPUs (AMD EPYC 9755).", "the phases, bands and saddle relaxed again in PBEsol, in our DFT code, with steps from PET-MAD, 2 runs (96 atoms): 54 to 1,337 s each on 8 vCPUs (AMD EPYC, AMD EPYC 9755).", "tighter PBEsol relaxations of the phases in our DFT code, 2 runs (96 atoms): 35 to 214 s each on 8 vCPUs (AMD EPYC, AMD EPYC 9755).", "PBEsol single points in our DFT code, with a search for lower electronic states (96 atoms): 155 s on 8 vCPUs (AMD EPYC 9755).", "the phases, bands and saddle relaxed again in LDA, in our DFT code, with steps from PET-MAD, 2 runs (96 atoms): 102 to 1,810 s each on 8 vCPUs (AMD EPYC, AMD EPYC 9755).", "tighter LDA relaxations of the phases in our DFT code, 2 runs (96 atoms): 29 to 165 s each on 8 vCPUs (AMD EPYC, AMD EPYC 9755).", "LDA single points in our DFT code, with a search for lower electronic states (96 atoms): 215 s on 8 vCPUs (AMD EPYC 9755).", "HSE06 single points in our DFT code, with a search for lower electronic states, 2 runs (96 atoms): 70 to 73 s each on one H100.", "r²SCAN+rVV10 single points in our DFT code, with a search for lower electronic states and Berry phases (96 atoms): 3,568 s on 8 vCPUs (Intel Xeon Platinum 8488C).", "r²SCAN single points in our DFT code, with a search for lower electronic states and Berry phases (96 atoms): 2,047 s on 8 vCPUs (AMD EPYC 9755).", "PBEsol single points in our DFT code, with a search for lower electronic states and Berry phases (96 atoms): 633 s on 8 vCPUs (Intel Xeon 6975P-C).", "LDA single points in our DFT code, with a search for lower electronic states and Berry phases (96 atoms): 521 s on 8 vCPUs (AMD EPYC 9755)."]}